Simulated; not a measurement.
{"formula": "C24H40FeN2O4", "space_group": "P-1", "property": "spin–orbit splittings at the band edges", "method": {"name": "r²SCAN with spin–orbit coupling", "program": "dft", "known_error": "In our tests on 11 semiconductors with no atom heavier than tellurium, r²SCAN's split-off energies were typically 5% under the measured ones (in Carrier and Wei, arXiv:cond-mat/0403409), while its gaps are usually too narrow, and its spin splittings have had only one test against measurement (Sakano et al., arXiv:1205.3005)."}, "notes": ["The bands, and so the gap, were made self-consistent with spin–orbit coupling, with no atom moved.", "The crystal has an inversion, which with time reversal keeps every level twofold, so no band's spins are split.", "Coordinates of k are in the reciprocal axes of the conventional cell.", "The remaining notes are on the crystal's structure and ground state.", "In a crystal of molecules, the gap in r²SCAN+rVV10 was typically 35 to 45% narrower than by G₀W₀ in our tests."], "structure": {"cell": {"a": 6.305, "b": 9.295, "c": 10.395, "alpha": 87.74, "beta": 103.1, "gamma": 89.72}, "sites": [["N", "2i", 0.2036, 0.5597, 0.9001], ["H", "2i", 0.0172, 0.4409, 0.7487], ["H", "2i", 0.0858, 0.8329, 0.8016], ["H", "2i", 0.0611, 0.6134, 0.9079], ["H", "2i", 0.1356, 0.597, 0.6955], ["H", "2i", 0.1656, 0.1144, 0.7899], ["H", "2i", 0.1597, 0.7428, 0.1358], ["H", "2i", 0.1683, 0.3074, 0.5778], ["H", "2i", 0.1752, 0.8068, 0.5539], ["H", "2i", 0.2314, 0.4771, 0.9733], ["H", "2i", 0.2974, 0.4637, 0.5356], ["H", "2i", 0.3167, 0.9594, 0.5162], ["H", "2i", 0.3344, 0.6325, 0.9161], ["H", "2i", 0.3273, 0.178, 0.4048], ["H", "2i", 0.3536, 0.8947, 0.6825], ["H", "2i", 0.3829, 0.321, 0.8142], ["H", "2i", 0.3392, 0.6669, 0.3887], ["H", "2i", 0.4694, 0.3309, 0.3721], ["H", "2i", 0.4413, 0.9378, 0.0795], ["H", "2i", 0.4767, 0.8223, 0.3568], ["H", "2i", 0.5058, 0.4789, 0.7698], ["Fe", "1a", 0, 0, 0], ["C", "2i", 0.0231, 0.067, 0.8147], ["C", "2i", 0.0197, 0.0829, 0.1792], ["C", "2i", 0.1487, 0.8578, 0.1459], ["C", "2i", 0.1661, 0.504, 0.7653], ["C", "2i", 0.2203, 0.1009, 0.1376], ["C", "2i", 0.3204, 0.3679, 0.6029], ["C", "2i", 0.2999, 0.9607, 0.1178], ["C", "2i", 0.316, 0.2381, 0.1025], ["C", "2i", 0.331, 0.8622, 0.5806], ["C", "2i", 0.3572, 0.4151, 0.7451], ["C", "2i", 0.4818, 0.2338, 0.437], ["C", "2i", 0.5071, 0.2757, 0.5795], ["O", "2i", 0.2063, 0.3542, 0.0993], ["O", "2i", 0.5005, 0.232, 0.0761]], "relaxed_in": "r²SCAN+rVV10", "starting_structure": "a measured one from the Crystallography Open Database"}, "values": {"r²SCAN_gap_without_the_coupling_eV": 3.01, "r²SCAN_gap_with_the_coupling_eV": 2.98, "valence_top_at": "Γ", "conduction_bottom_at": "zone-boundary point k = (0.5, 0, 0)", "valence_spin_splitting_meV": 0, "valence_spin_splitting_coefficient_α_eV_Å": 0, "conduction_spin_splitting_meV": 0, "conduction_spin_splitting_coefficient_α_eV_Å": 0}, "ground_state": {"method": "r²SCAN+rVV10", "program": "dft", "energy_above_hull_meV_per_atom": 102, "magnetic_order": "none"}, "notes_on_the_results": {"notes": ["Without the coupling, neither edge is a threefold level that lies clear of the other bands, so no split-off energy is given.", "The remaining notes are on the crystal's structure and ground state.", "Its volume ends 8% smaller than in the measured structure from which it began. The calculation leaves out thermal and zero-point expansion."]}, "run_times": {"this_property": ["r²SCAN single point, 2 runs (71 atoms): 17 s (16 k-points) and 27 s (60 k-points) on 16 vCPUs (Intel Xeon).", "r²SCAN single point with band energies, 2 runs (71 atoms, 16 k-points): 18 s (bands at 38 k-points) and 42 s (bands at 104 k-points) on 16 vCPUs (Intel Xeon).", "r²SCAN+SOC single point with band energies (71 atoms, 16 k-points, with a search for the band edges over many further k-points): 30 s on 16 vCPUs (Intel Xeon).", "Together these used 36 vCPU-minutes."]}}